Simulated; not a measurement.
{"formula": "SrIr2Zn", "space_group": "R-3m", "property": "Bader charges", "method": {"name": "r²SCAN, with Bader's analysis of the density", "program": "our DFT code", "known_error": "In our tests on over 100 crystals, our DFT code's and VASP's mean charges of an element differed by 0.01 e in the median, and by about 0.3 e at most, in perchlorates, where our DFT code's match a calculation with all the electrons."}, "notes": ["A Bader charge is not an oxidation state: in a salt it's usually smaller, and in an alloy it also counts how the atoms share the space.", "Our own script averages the atoms' charges, and gives any maximum of the density on a bond between two like atoms of a non-metal or metalloid to those atoms.", "Electrons between the atoms, as in an electride, count as an atom's unless the density has a maximum there.", "The values leave out spin–orbit coupling."], "caution": "The crystal's structure or ground state is in some doubt; see the notes after the results.", "structure": {"cell": {"a": 4.414, "c": 16.207}, "sites": [["Sr", "3a", 0, 0, 0], ["Ir", "6c", 0, 0, 0.1778], ["Zn", "3b", 0, 0, 0.5]], "relaxed_in": "r²SCAN", "starting_structure": "a calculated one from the Alexandria database"}, "values": {"mean_charges_e": {"Sr": 1.43, "Ir": -0.86, "Zn": 0.29}, "mean_basin_volumes_Å3": {"Sr": 21.4, "Ir": 26.7, "Zn": 16.4}}, "ground_state": {"method": "r²SCAN", "program": "our DFT code", "energy_above_hull_meV_per_atom": 66, "magnetic_order": "ferromagnetic", "kind_of_order_is_decided_in_this_method": false}, "notes_on_the_results": {"notes": ["The remaining notes are on the crystal's structure and ground state.", "The magnetic order is undecided, since the lowest states are too close to rank with confidence. DFT often gives a metal weak moments that the real one lacks, so this one's may not be real."]}, "run_times": {"this_property": ["Our DFT code, r²SCAN single point with Bader charges (4 atoms, 2,560 k-points, spin-polarised): 27 s on 16 vCPUs (AMD EPYC)."]}}